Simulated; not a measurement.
{"formula": "PaOBr2", "space_group": "R3m", "property": "band gap", "method": {"name": "HSE06, without phonons or spin–orbit coupling", "program": "dft", "known_error": "We have no test on such magnets, and in our tests on four magnetic dioxides of actinides HSE06 missed the measured gap by 0.3 eV on average."}, "notes": ["The least direct gap is taken within one spin.", "HSE06 with spin–orbit coupling isn't set up here for magnets.", "Spin–orbit coupling, which is left out, splits a partly filled f shell, and may change this gap markedly.", "Coordinates of k are in the reciprocal axes of the conventional cell.", "The remaining notes are on the crystal's structure and ground state.", "Few compounds of Pa have been made, so a missing competing phase is likelier than usual.", "A partly filled 5f shell has several states in r²SCAN, and a calculation can end in one that is up to 0.1 eV per atom above the lowest, with another gap and another ranking of the magnetic orders.", "r²SCAN+rVV10 can give a metal moments that are too large, or that the real one lacks, and can choose the wrong order."], "caution": "The crystal's structure or ground state is in some doubt; see the notes after the results.", "values": {"band_gap_eV": 1.88, "gap_type": "between opposite spins", "valence_top_at": "zone-boundary point k = (0, 0.5, 1)", "conduction_bottom_at": "Γ", "least_direct_gap_eV": 2.09, "least_direct_gap_at": "zone-boundary point k = (0, 0.5, 1)", "band_gap_with_spin_orbit_eV": null, "sizes_of_the_largest_moments_within_atomic_spheres_μB": {"Pa": 0.72}}, "structure": {"cell": {"a": 3.834, "c": 22.302}, "sites": [["Pa", "3a", 0, 0, 0], ["O", "3a", 0, 0, 0.3333], ["Br", "3a", 0, 0, 0.5703], ["Br", "3a", 0, 0, 0.763]], "relaxed_in": "r²SCAN+rVV10", "starting_structure": "a calculated one from the Alexandria database"}, "ground_state": {"method": "r²SCAN+rVV10", "program": "dft", "energy_above_hull_meV_per_atom": 0, "band_gap_eV": 0.0, "band_gap_with_spin_orbit_eV": 0.0, "magnetic_order": "ferromagnetic", "kind_of_order_is_decided_in_this_method": false}, "notes_on_the_results": {"notes": ["The valence top is in the majority spin, and the conduction bottom in the other.", "The structure was relaxed as a metal's, since r²SCAN+rVV10 leaves it no gap.", "The remaining notes are on the crystal's structure and ground state.", "The ground state's moments on protactinium are the spins alone, without the orbital moments that spin–orbit coupling brings. The real moments on protactinium, and their order, may be quite different, or they may vanish.", "The magnetic order is undecided, since the lowest states are too close to rank with confidence.", "r²SCAN puts the filled 5f levels of protactinium too high and the empty ones too low, which can close a gap, and then makes its magnetic order unreliable. Such salts are usually insulators, so the real crystal may well have a gap.", "Spin–orbit coupling takes the ground state's density of states at the Fermi level from 0.05 to 0.11 per eV per atom."]}, "run_times": {"this_property": ["HSE06 single point with band energies, 3 runs (4 atoms, 196 k-points, bands at 5 k-points, spin-polarised): 2.3 to 4.2 min each on 16 vCPUs (AMD EPYC), summing to 10 min.", "PBEsol+U single point, 2 runs (4 atoms, 32 k-points, spin-polarised): 4 to 6 s each on 4 vCPUs.", "PBEsol+U search for the lowest filling of the orbitals (4 atoms, 32 k-points, spin-polarised, light settings): 22 s on 4 vCPUs (Intel Xeon).", "Together these used 2.8 vCPU-hours."]}}